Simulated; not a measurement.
{"formula": "Mn5Pd6Au", "space_group": "Immm", "property": "Mössbauer parameters", "of": {"nucleus": "197Au"}, "method": {"name": "r²SCAN", "program": "dft", "known_error": "Those of linear gold(I) were 11 to 38% too small, and those of square-planar gold(III) up to 1.9 mm/s off, most of all where the measured one is near zero. These runs use the DFT code's usual PAW data, as the ground state did."}, "notes": ["The hyperfine field rests on the calculated magnetic order, leaves out its orbital and dipolar parts, which can be as large, and isn't given as a value. It has hardly been tested at this nucleus, and may be several times off.", "Spin–orbit coupling is left out, which can move the gradients at and beside Au. In our tests it moved some heavy elements' by next to nothing, and Bi's in Bi₂Se₃ by over half.", "The gradients are those of the magnetic state, whose order, uneven filling of the orbitals or slight distortion can give a site a gradient or an asymmetry that the structure's symmetry forbids.", "The remaining notes are on the crystal's structure and ground state.", "r²SCAN can give a metal moments that are too large, or that the real one lacks, and can choose the wrong order.", "r²SCAN's large moments on Mn made several metals' volumes over 5% too large in our tests."], "values": {"sites": {"Au": {"isomer_shift_mm_per_s": null, "quadrupole_splitting_mm_per_s": -0.88, "Vzz_1e21_V_per_m2": -8.28, "asymmetry": 0.16, "Vzz_axis": "along b", "contact_hyperfine_field_T": null}}}, "structure": {"cell": {"a": 4.036, "b": 7.369, "c": 12.102}, "sites": [["Mn", "2a", 0, 0, 0], ["Mn", "4i", 0, 0, 0.3375], ["Mn", "4j", 0.5, 0, 0.1697], ["Pd", "4h", 0, 0.2653, 0.5], ["Pd", "8l", 0, 0.2416, 0.1692], ["Au", "2d", 0.5, 0, 0.5]], "relaxed_in": "r²SCAN", "starting_structure": "a calculated one from the Alexandria database"}, "ground_state": {"method": "r²SCAN", "program": "dft", "energy_above_hull_meV_per_atom": 0, "magnetic_order": "antiferromagnetic"}, "notes_on_the_results": {"notes": ["The parameters are for atoms at rest. Velocities are for the γ ray of 77.3 keV. The splitting has the sign of eQVzz, for the ground level's tabulated quadrupole moment Q of +547 mb (Stone, IAEA, INDC(NDS)-0833, 2021).", "At Au the isomer shift comes out as +2.43 mm/s.", "At Au the calculation gives a contact hyperfine field of size 15.0 T.", "By Löwdin's projections in the DFT code, Au's d orbitals hold 9.73 electrons, and dxy + dx²−y² − (dxz + dyz)/2 − dz² is −0.01, with z along the axis of Vzz. These counts move charge from anions to cations, so they compare only between sites with like neighbours, and to about 0.03 electron. A positive imbalance makes Vzz more positive, but uneven p orbitals, which aren't counted, often outweigh it.", "The isomer shift is against a source in Pt, from the density at the nucleus by a straight line that is fitted to the measured shifts of 12 sites. It misses those by nearly a fifth of their range, so the shift isn't given as a value."]}, "run_times": {"this_property": ["r²SCAN single point with electric field gradients (24 atoms, 528 k-points, spin-polarised): 5.0 min on 16 vCPUs (Intel Xeon).", "r²SCAN single point with electric field gradients on a coarser k-mesh as a check (24 atoms, 240 k-points, spin-polarised): 81 s on 16 vCPUs (Intel Xeon).", "r²SCAN single point (24 atoms, 240 k-points, spin-polarised): 2.6 min on 16 vCPUs (Intel Xeon).", "Together these used 2.4 vCPU-hours."]}}